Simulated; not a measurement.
{"formula": "Sr2Nb2O7", "space_group": "Cmc2_1", "property": "quasiparticle band gap", "method": {"name": "G₀W₀ from r²SCAN, without phonons or spin–orbit coupling, but for the values that name the coupling", "program": "dft", "known_error": "In our tests on 47 oxides of early transition metals, G₀W₀ from r²SCAN was nearly always too wide: by 0.3 eV on average against ten band gaps, and by 1.2 against 37 edges of absorption. With Ti, V or Cr that is probably partly because our basis is incomplete."}, "notes": ["For the gap with spin–orbit coupling, each band edge is moved as the coupling moves it in r²SCAN.", "Excitons absorb light below this gap: by some tens of meV in a covalent semiconductor, by up to several tenths of an eV in an oxide, and by 1 to 4 eV where molecular ions or separate groups, such as NO₂⁻ or VO₄³⁻, hold them.", "The DFT code gives the quasiparticle levels, and our own scripts extrapolate them in plane waves and k-points and interpolate them onto a denser mesh of k-points.", "Coordinates of k are in the reciprocal axes of the conventional cell."], "values": {"band_gap_eV": 4.58, "gap_type": "indirect", "valence_top_at": "zone-boundary point k = (0.5, 0.5, 0)", "conduction_bottom_at": "Γ", "least_direct_gap_eV": 4.81, "least_direct_gap_at": "Γ", "numerical_error_eV": 0.09, "quasiparticle_weight_at_valence_top": 0.75, "quasiparticle_weight_at_conduction_bottom": 0.8, "gap_between_the_same_states_in_r²SCAN_eV": 3.21, "gap_between_the_same_states_with_bare_exchange_eV": 13.4, "band_gap_with_spin_orbit_eV": 4.58, "least_direct_gap_with_spin_orbit_eV": 4.81}, "measured": ["Measured: band gap 3.9 eV (layered perovskite).", "Measured: band gap 4.1 eV ((110) layered perovskite)."], "structure": {"cell": {"a": 3.961, "b": 26.878, "c": 5.736}, "sites": [["Sr", "4a", 0, 0.0515, 0], ["Sr", "4a", 0, 0.2078, 0.4339], ["Nb", "4a", 0, 0.3383, 0.4677], ["Nb", "4a", 0, 0.4418, 0.9989], ["O", "4a", 0, 0.0486, 0.5266], ["O", "4a", 0, 0.1508, 0.0029], ["O", "4a", 0, 0.2855, 0.6798], ["O", "4a", 0, 0.3001, 0.2057], ["O", "4a", 0, 0.3895, 0.7949], ["O", "4a", 0, 0.4073, 0.3028], ["O", "4a", 0, 0.4923, 0.7522]], "relaxed_in": "r²SCAN", "starting_structure": "a measured one from the Crystallography Open Database"}, "ground_state": {"method": "r²SCAN", "program": "dft", "energy_above_hull_meV_per_atom": 0, "band_gap_eV": 3.21, "magnetic_order": "none"}, "notes_on_the_results": {"notes": ["On 15 k-points, with the screening and the empty bands cut off at 100 eV, G₀W₀'s gap is an unconverged 4.42 eV. Extrapolating the mesh, from 6 and 15 points, changes that by −0.06 eV. Extrapolating the basis, by runs with harder PAW files and cutoffs of up to 260 eV on a coarser mesh, and by a remainder that is fitted to higher cutoffs in small cells, changes it by +0.23 eV. An edge lies between the mesh's points, where the correction is interpolated. The numerical error is about ±0.09 eV, mostly from the basis.", "Spin–orbit coupling changes r²SCAN's gap by under 0.02 eV."]}, "run_times": {"this_property": ["G₀W₀@r²SCAN quasiparticle energies with their ground state, 3 runs (22 atoms): from 55 s (2×2×2 k-mesh, 781 bands, 100 eV screening cutoff) to 86 s (2×2×2 k-mesh, 834 bands, 105 eV screening cutoff) on 4 vCPUs (AMD EPYC), summing to 3.4 min.", "G₀W₀@r²SCAN quasiparticle energies with their ground state, 2 runs (22 atoms): 40 s (15 k-points, 781 bands, 100 eV screening cutoff) and 66 s (2×2×2 k-mesh, 1,558 bands, 165 eV screening cutoff) on 16 vCPUs (AMD EPYC).", "G₀W₀@r²SCAN quasiparticle energies with their ground state (22 atoms, 2×2×2 k-mesh, 2,995 bands, 260 eV screening cutoff): 5.3 min on 60 vCPUs (Intel Xeon).", "r²SCAN single point with band energies (22 atoms, 40 k-points, bands at 7 k-points): 20 s on 4 vCPUs (AMD EPYC).", "r²SCAN+SOC single point with band energies (22 atoms, 40 k-points, with a search for the band edges over many further k-points): 30 s on 16 vCPUs (AMD EPYC).", "Together these used 6.2 vCPU-hours."]}}